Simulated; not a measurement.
{"formula": "GaSb3Se6", "space_group": "Cmc2_1", "property": "Bader charges", "method": {"name": "r²SCAN+rVV10, with Bader's analysis of the density", "program": "our DFT code", "known_error": "In our tests on over 100 crystals, our DFT code's and VASP's mean charges of an element differed by 0.01 e in the median, and by about 0.3 e at most, in perchlorates, where our DFT code's match a calculation with all the electrons."}, "notes": ["Sites are numbered by element in the order of the structure's list, and are given only where an element's atoms differ by 0.05 e or more.", "A Bader charge is not an oxidation state: in a salt it's usually smaller, and in an alloy it also counts how the atoms share the space.", "Our own script averages the atoms' charges, and gives any maximum of the density on a bond between two like atoms of a non-metal or metalloid to those atoms.", "The values leave out spin–orbit coupling.", "The remaining notes are on the crystal's structure and ground state.", "Without spin–orbit coupling, a narrow gap in r²SCAN+rVV10 of a compound of Sb, Te, Hg or Tl can be too wide as well as too narrow."], "values": {"mean_charges_e": {"Ga": 1.07, "Sb": 1.03, "Se": -0.69}, "charges_of_unlike_sites_e": {"Se1": -0.69, "Se2": -0.74, "Se3": -0.68, "Se4": -0.68}, "mean_basin_volumes_Å3": {"Ga": 15.1, "Sb": 24.9, "Se": 33.1}}, "structure": {"cell": {"a": 11.62, "b": 14.452, "c": 6.883}, "sites": [["Ga", "4a", 0, 0.2196, 0], ["Sb", "4a", 0, 0.3778, 0.4653], ["Sb", "8b", 0.183, 0.1179, 0.3531], ["Se", "4a", 0, 0.0589, 0.1141], ["Se", "4a", 0, 0.2196, 0.6533], ["Se", "8b", 0.1601, 0.4689, 0.6633], ["Se", "8b", 0.171, 0.2765, 0.1615]], "relaxed_in": "r²SCAN+rVV10", "starting_structure": "a calculated one from the Alexandria database"}, "ground_state": {"method": "r²SCAN+rVV10", "program": "our DFT code", "energy_above_hull_meV_per_atom": 91, "magnetic_order": "none"}, "run_times": {"this_property": ["Our DFT code, r²SCAN+rVV10 single point with Bader charges (20 atoms, 64 k-points): 42 s on 16 vCPUs (Intel Xeon)."]}}